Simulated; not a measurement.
{"formula": "(C4H8N10)Cl2·2H2O", "space_group": "P-1", "property": "effective masses", "method": {"name": "r²SCAN+rVV10 without spin–orbit coupling or phonons, as the bare bands' conductivity masses, averaged over each edge's carriers at 300 K", "program": "The DFT code and BoltzTraP2 26.3.1"}, "notes": ["A carrier's mass is the harmonic mean over directions.", "The distance to the next band is the least at one k-point, among the states within 0.1 eV of the edge.", "Values are capped at 50 mₑ. A heavier mass is only rough, and the interpolation's noise can make it far too light.", "Coordinates of k are in the reciprocal axes of the conventional cell.", "The remaining notes are on the crystal's structure and ground state.", "In a crystal of molecules, the gap in r²SCAN+rVV10 was typically 35 to 45% narrower than by G₀W₀ in our tests."], "values": {"electron_mass_mₑ": 11, "electron_masses_by_direction_mₑ": {"at 3° from [10−1]": 4.5, "at 24° from [101]": 26, "normal to the ac plane": "over 50"}, "electron_density_of_states_mass_mₑ": 12, "effective_density_of_conduction_states_at_300_K_per_cm3": 9.8e+20, "conduction_bottom_at": "zone-boundary point k = (0, 0.5, −0.5)", "distance_to_the_next_conduction_band_eV": 2.21, "hole_mass_mₑ": 4.0, "hole_masses_by_direction_mₑ": {"at 7° from c": 2.0, "at 5° from the normal to the bc plane": 5.5, "at 6° from the normal to the ac plane": 14}, "hole_density_of_states_mass_mₑ": 6.2, "effective_density_of_valence_states_at_300_K_per_cm3": 3.9e+20, "valence_top_at": "near k = (0.04, 0.26, −0.1)", "distance_to_the_next_valence_band_eV": 0.27}, "structure": {"cell": {"a": 5.118, "b": 7.293, "c": 8.325, "alpha": 108.86, "beta": 97.51, "gamma": 93.68}, "sites": [["C", "2i", 0.0184, 0.3233, 0.1395], ["C", "2i", 0.3216, 0.5633, 0.3098], ["H", "2i", 0.0332, 0.9114, 0.3181], ["H", "2i", 0.2016, 0.3057, 0.9209], ["H", "2i", 0.2403, 0.8885, 0.0434], ["H", "2i", 0.2702, 0.1018, 0.6801], ["H", "2i", 0.3107, 0.8252, 0.8316], ["H", "2i", 0.4225, 0.677, 0.4249], ["O", "2i", 0.1252, 0.1818, 0.707], ["N", "2i", 0.0511, 0.5596, 0.5714], ["N", "2i", 0.0923, 0.448, 0.3051], ["N", "2i", 0.1877, 0.8092, 0.915], ["N", "2i", 0.2004, 0.3685, 0.0532], ["N", "2i", 0.3874, 0.5173, 0.1585], ["Cl", "2i", 0.3981, 0.0706, 0.3018]], "relaxed_in": "r²SCAN+rVV10", "starting_structure": "a measured one from the Crystallography Open Database"}, "ground_state": {"method": "r²SCAN+rVV10", "program": "dft", "energy_above_hull_meV_per_atom": 252, "magnetic_order": "none"}, "notes_on_the_results": {"notes": ["Electrons, whose edge lies at the zone-boundary point k = (0, 0.5, −0.5): 4.52 mₑ at 3° from [10−1], 26.0 at 24° from [101] and 160 normal to the ac plane, with a harmonic mean of 11.3. Their density-of-states mass, with all bands and valleys, is 11.5 mₑ. At the edge's own wavevector, the next band lies 2.68 eV higher. Among the states within 0.1 eV of the edge, that vertical distance falls to about 2.21 eV."], "on_the_method": {"known_error": "We have no test on crystals of molecules or on bands as narrow as its electrons' and holes', whose masses depend strongly on the functional, and whose real carriers often hop as small polarons."}}, "run_times": {"this_property": ["r²SCAN+rVV10 single point with band energies, 6 runs (30 atoms, 45 k-points): from 5 s (bands at 1 k-point) to 17 s (bands at 320 k-points) on 16 vCPUs (AMD EPYC), summing to 70 s.", "BoltzTraP2, band interpolation and Boltzmann transport (30 atoms, 3 bands, 420 irreducible k-points): 7 s on 4 vCPUs (AMD EPYC).", "Together these used 19 vCPU-minutes."]}}